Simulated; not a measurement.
{"title": "C₂H₂(g) → C₂H₂*, at the two atoms of one dimer (bare Ge and bare Ge) on Ge(001)-2×1", "sort": "addition to dangling bonds", "process": "epitaxy on Ge from the vapour, or its doping, pretreatment or contamination", "equation": "C₂H₂(g) → C₂H₂*", "surface": "Ge(001)-2×1: rows of dimers, eight to a cell. It is clean. The site is the two atoms of one dimer (Ge and Ge), which are bare. In the equation, * marks a group on the surface.", "molecules": ["acetylene"], "series": [{"series": "addition to dangling bonds, as the reaction changes (crystal: Ge; face: (001)-2×1; cover of the other sites: none; at the two atoms of one dimer (bare Ge and bare Ge))", "what_changes": "the reaction", "here": "C₂H₂(g) → C₂H₂*"}, {"series": "addition to dangling bonds, as the crystal changes (reaction: C₂H₂(g) → C₂H₂*; face: (001)-2×1; cover of the other sites: none; site: the two atoms of one dimer)", "what_changes": "the crystal", "here": "Ge, at the two atoms of one dimer (bare Ge and bare Ge)"}, {"series": "addition to dangling bonds, as the cover of the other sites changes (reaction: C₂H₂(g) → C₂H₂*; crystal: Ge; face: (001)-2×1; at the two atoms of one dimer (bare Ge and bare Ge))", "what_changes": "the cover of the other sites", "here": "none"}, {"series": "addition to dangling bonds, as the site changes (reaction: C₂H₂(g) → C₂H₂*; crystal: Ge; face: (001)-2×1; cover of the other sites: none)", "what_changes": "the site", "here": "at the two atoms of one dimer (bare Ge and bare Ge)"}], "method": {"slab": "The slab has 7 atomic layers, and was built at the bulk's r²SCAN+rVV10 lattice constants. Its lowest two layers are held, as is the underside's ending of H. The top's reconstruction and cover were chosen, and weren't tested against others. For this record DFT relaxed all but the 64 held atoms of the slab's 144 (Ge₁₁₂H₃₂), in a periodic cell of 16.00 by 16.00 Å at 90° (2.56 nm²) that is 25 Å high.", "dft": "Plane-wave PAW DFT in our DFT code, with a cutoff of 510 eV (around which the plane waves fade out), the single k-point (0.25, 0.25), Gaussian smearing of 0.02 eV and a dipole correction. Each gas is one molecule in a box, at the same cutoff. Structures were converged on r²SCAN+rVV10's own forces, to 0.03 eV/Å unless a doubt says otherwise, by our optimiser, in which a learned potential only chooses the next point. Each energy is then a single point with a search for lower electronic states, magnetic ones included. The values in HSE06-D3(BJ), rev-vdW-DF2 and RPBE are such single points on r²SCAN+rVV10's structures, and not those methods' own minima or saddles. RPBE has no dispersion term, so can put a state that dispersion binds, as it does a large adsorbed molecule, far too high.", "search": "Paths were searched with the potential PET-MAD (PET-MAD-S 1.6, learned from r²SCAN without spin), with D3(BJ) added. From 1 choice of reacting atoms it relaxed 103 poses with the bonds half made, tried to climb from 11 of them to saddles, and drove the bonds from 10 other starts, and found 11 paths, repeats included. One of the lowest paths was then tried in DFT. Each saddle has a negative curvature in DFT, and was followed down on both sides. A lower path, or another reaction altogether, may exist. Any barrier between the gas and the path's start wasn't searched for in DFT.", "zero_point_terms": "They are harmonic, from the vibrations of 10 atoms at and around the reacting bonds, with all the others held. Each is for r²SCAN+rVV10's own states, and needn't suit a method whose value is between others.", "warnings": "The optimiser's points go through the program's interface for dynamics, which can warn of a trajectory's energy whenever the search jumps to an unrelated structure. A real change of electronic state at a given structure shows against its single point, and is then listed as a doubt."}, "known_errors": ["This sort of step missed our check against measurements. Against the measured activation energy of acetylene's sticking on Si(001), with zero-point terms added and the lowest of our mechanisms, r²SCAN+rVV10 was 0.50 eV too low (311% of its size). On the same structures the error was 0.48 eV (302%) in HSE06-D3(BJ), 0.41 eV (255%) in rev-vdW-DF2, 0.01 eV (6%) in RPBE. An apparent activation energy of sticking is only a rough measure of the saddle's energy from the gas.", "In 94 random steps of this kind, a second search with two to four times the tries found a path more than 0.1 eV lower, or one with no barrier, in 6, where barriers averaged 1.0 eV. Six slower ones hadn't ended, and neither search can find a mechanism that wasn't among its routes.", "On our structures, mostly of non-metals, VASP's single points repeated 133 of r²SCAN+rVV10's barriers to 0.008 eV on average (1% of their mean size), and 159 reaction energies to 0.012 eV (1%). A finer k-mesh moved such values by under 0.01 eV on average (under 1%), and by 0.17 eV at most.", "Energies are electronic ones, extrapolated to no smearing, with no zero-point, thermal or entropy terms and no spin–orbit coupling. They hold for this slab and coverage, and the slab's size wasn't varied for this case."], "reacting_bonds": {"site_and_mechanism": "one C atom bonds to each site", "bonds_to_form": ["C145–Ge11", "C146–Ge12"]}, "outcome": "One saddle was found on the path.", "values": [{"quantity": "barrier", "definition": "The energy of the saddle less that of the path's start.", "eV": {"r²SCAN+rVV10": 0.2, "HSE06-D3(BJ)": 0.3, "rev-vdW-DF2": 0.22, "RPBE": 0.21}, "agreement": "The slab's 3 methods with dispersion span 0.10 eV, or 50% of r²SCAN+rVV10's value.", "zero_point_term_to_add_eV": {"r²SCAN+rVV10": -0.02}}, {"quantity": "saddle's energy from the gas", "definition": "The energy of the saddle less that of the reactants apart. It's negative where the saddle lies below the gas's level.", "eV": {"r²SCAN+rVV10": -0.33, "HSE06-D3(BJ)": -0.25, "rev-vdW-DF2": -0.19, "RPBE": 0.21}, "agreement": "The slab's 3 methods with dispersion agree on the sign, and span 0.14 eV, or 42% of r²SCAN+rVV10's value. RPBE, without dispersion, has the opposite sign to r²SCAN+rVV10.", "zero_point_term_to_add_eV": {"r²SCAN+rVV10": 0.01}}, {"quantity": "reverse barrier", "definition": "The energy of the saddle less that of the path's end.", "eV": {"r²SCAN+rVV10": 1.7, "HSE06-D3(BJ)": 1.8, "rev-vdW-DF2": 1.45, "RPBE": 1.44}, "agreement": "The slab's 3 methods with dispersion span 0.35 eV, or 21% of r²SCAN+rVV10's value.", "zero_point_term_to_add_eV": {"r²SCAN+rVV10": -0.11}}, {"quantity": "adsorption energy", "definition": "The energy of the path's start less that of the reactants apart. It's negative where the gas binds, before it reacts. Only places near the reacting sites were searched.", "eV": {"r²SCAN+rVV10": -0.54, "HSE06-D3(BJ)": -0.56, "rev-vdW-DF2": -0.41, "RPBE": 0.0}, "agreement": "The slab's 3 methods with dispersion agree on the sign, and span 0.15 eV, or 28% of r²SCAN+rVV10's value.", "zero_point_term_to_add_eV": {"r²SCAN+rVV10": 0.02}}, {"quantity": "reaction energy", "definition": "The energy of the path's end less that of the reactants apart. It's negative where the step releases energy. The product is the minimum in which this path ends, and may not be the lowest.", "eV": {"r²SCAN+rVV10": -2.03, "HSE06-D3(BJ)": -2.05, "rev-vdW-DF2": -1.64, "RPBE": -1.23}, "agreement": "The slab's 3 methods with dispersion agree on the sign, and span 0.41 eV, or 20% of r²SCAN+rVV10's value. RPBE, without dispersion, has the same sign as r²SCAN+rVV10.", "zero_point_term_to_add_eV": {"r²SCAN+rVV10": 0.12}}], "rate_constants": {"about": "log₁₀ of rates in s⁻¹ over one saddle at one site, by harmonic transition-state theory. Each takes its method's energies, and r²SCAN+rVV10's quantum vibrations of the atoms that the zero-point terms cover, with those under 50 cm⁻¹ raised to that. The spread is that of the methods with dispersion. It isn't the whole error, since tunnelling, other paths, anharmonic motion and the other atoms' entropy are left out. None is given where a barrier is too low for the theory, or from a molecule that the method binds by under 3kT. They haven't been checked against measurements, and aren't rates of growth or etching.", "tables": [{"of": "From the gas over the saddle. It's for a free site and an ideal gas at 1 Torr, and holds while adsorbed molecules mostly desorb again. None is given where they would mostly fill the site.", "rates": [{"celsius": 300, "log10_per_second": {"r²SCAN+rVV10": null, "HSE06-D3(BJ)": 4.7, "rev-vdW-DF2": 4.2, "RPBE": 0.6}}, {"celsius": 400, "log10_per_second": {"r²SCAN+rVV10": null, "HSE06-D3(BJ)": 4.4, "rev-vdW-DF2": 4.0, "RPBE": 0.9}}, {"celsius": 500, "log10_per_second": {"r²SCAN+rVV10": 4.7, "HSE06-D3(BJ)": 4.2, "rev-vdW-DF2": 3.8, "RPBE": 1.2}, "spread_in_decades": 0.9}]}, {"of": "From the path's start over the saddle. The molecule can desorb instead, so this doesn't rank gases by how readily they react.", "rates": [{"celsius": 300, "log10_per_second": {"r²SCAN+rVV10": 10.4, "HSE06-D3(BJ)": 9.5, "rev-vdW-DF2": 10.2, "RPBE": null}, "spread_in_decades": 0.9}, {"celsius": 400, "log10_per_second": {"r²SCAN+rVV10": 10.6, "HSE06-D3(BJ)": 9.9, "rev-vdW-DF2": 10.5, "RPBE": null}, "spread_in_decades": 0.7}, {"celsius": 500, "log10_per_second": {"r²SCAN+rVV10": 10.8, "HSE06-D3(BJ)": 10.1, "rev-vdW-DF2": 10.7, "RPBE": null}, "spread_in_decades": 0.7}]}, {"of": "Backwards from the path's end over the saddle.", "rates": [{"celsius": 300, "log10_per_second": {"r²SCAN+rVV10": 0.2, "HSE06-D3(BJ)": -0.7, "rev-vdW-DF2": 2.4, "RPBE": 2.5}, "spread_in_decades": 3.1}, {"celsius": 400, "log10_per_second": {"r²SCAN+rVV10": 2.3, "HSE06-D3(BJ)": 1.6, "rev-vdW-DF2": 4.2, "RPBE": 4.3}, "spread_in_decades": 2.6}, {"celsius": 500, "log10_per_second": {"r²SCAN+rVV10": 4.0, "HSE06-D3(BJ)": 3.3, "rev-vdW-DF2": 5.6, "RPBE": 5.7}, "spread_in_decades": 2.3}]}]}, "states": {"about": "All of these are r²SCAN+rVV10's, unless a key names another method. An atom's number is its place in the cell, and a bonded neighbour is any atom within about 1.3 times the sum of the covalent radii, which at a saddle can be a mere contact. Energies count from the surface before the step, with any arriving gas far away. An imaginary wavenumber is from DFT's curvature along a direction that the optimiser's model gave, so its size is a lower limit. Stiff vibrations are the harmonic ones above 1300 cm⁻¹, of the atoms around the reacting bonds alone. Bader's charges are left out where their basins were doubtful, and on a slab with covalent bonds between like atoms, where their signs can mislead. Löwdin's are on another scale, and are too positive by the electrons that their orbitals miss, as their mean shows. A slab's gap and edges are those of the whole thin slab at its k-points, surface states and underside included, so they aren't the material's own. Those points omit Γ, so they can overstate even the slab's gap, and serve only to compare states. Where a molecule has no bound empty level, its LUMO is a state of its box. The dipole is the whole cell's, and is positive where its positive end is on top.", "in_order": [{"state": "the surface before the step", "is": "a minimum", "bonded_neighbours_Å": {"Ge11": "Ge27 2.44, Ge23 2.44, Ge12 2.53", "Ge12": "Ge24 2.53, Ge28 2.53, Ge11 2.53"}, "loewdin_charges_e": {"Ge11": 0.2, "Ge12": -0.09, "mean of all atoms": 0.03}, "gap_eV": {"r²SCAN+rVV10": 0.72, "HSE06-D3(BJ)": 1.07}, "band_edges_from_the_vacuum_eV": {"r²SCAN+rVV10": {"highest_filled": -5.14, "lowest_empty": -4.41}, "HSE06-D3(BJ)": {"highest_filled": -5.23, "lowest_empty": -4.15}}, "dipole_e_Å": -0.1}, {"state": "the arriving gas", "is": "a molecule of C₂H₂", "stiff_vibrations_per_cm": [2062, 3416, 3518], "bonded_neighbours_Å": {"C145": "H148 1.06, C146 1.20", "C146": "H147 1.06, C145 1.20"}, "loewdin_charges_e": {"C145": -0.16, "C146": -0.16, "mean of all atoms": 0.05}, "homo_lumo_gap_eV": {"r²SCAN+rVV10": 7.35, "HSE06-D3(BJ)": 7.76}}, {"state": "the path's start", "is": "a minimum", "energy_eV": -0.54, "lengths_Å": {"C145–Ge11": 2.42, "C146–Ge12": 3.51}, "stiff_vibrations_per_cm": [1954, 3308, 3436], "bonded_neighbours_Å": {"Ge11": "C145 2.42, Ge27 2.47, Ge23 2.47, Ge12 2.62", "Ge12": "Ge28 2.54, Ge24 2.54, Ge11 2.62", "C145": "H148 1.07, C146 1.21, Ge11 2.42", "C146": "H147 1.07, C145 1.21"}, "loewdin_charges_e": {"Ge11": 0.24, "Ge12": -0.13, "C145": -0.1, "C146": -0.09, "mean of all atoms": 0.03}, "gap_eV": {"r²SCAN+rVV10": 0.74, "HSE06-D3(BJ)": 1.09}, "dipole_e_Å": 0.21}, {"state": "the saddle", "is": "a saddle", "energy_eV": -0.33, "lengths_Å": {"C145–Ge11": 2.11, "C146–Ge12": 2.9}, "imaginary_wavenumber_per_cm": 207, "stiff_vibrations_per_cm": [1771, 3228, 3422], "bonded_neighbours_Å": {"Ge11": "C145 2.11, Ge27 2.47, Ge23 2.47, Ge12 2.57", "Ge12": "Ge24 2.52, Ge28 2.52, Ge11 2.57", "C145": "H148 1.08, C146 1.25, Ge11 2.11", "C146": "H147 1.07, C145 1.25"}, "loewdin_charges_e": {"Ge11": 0.26, "Ge12": -0.14, "C145": -0.23, "C146": -0.05, "mean of all atoms": 0.03}, "gap_eV": {"r²SCAN+rVV10": 0.77, "HSE06-D3(BJ)": 1.11}, "dipole_e_Å": 0.26}, {"state": "the path's end", "is": "a minimum", "energy_eV": -2.03, "lengths_Å": {"C145–Ge11": 1.99, "C146–Ge12": 1.97}, "stiff_vibrations_per_cm": [1507, 3102, 3130], "bonded_neighbours_Å": {"Ge11": "C145 1.99, Ge27 2.45, Ge23 2.45, Ge12 2.47", "Ge12": "C146 1.97, Ge28 2.45, Ge24 2.45, Ge11 2.47", "C145": "H148 1.09, C146 1.34, Ge11 1.99", "C146": "H147 1.09, C145 1.34, Ge12 1.97"}, "loewdin_charges_e": {"Ge11": 0.21, "Ge12": 0.25, "C145": -0.29, "C146": -0.31, "mean of all atoms": 0.03}, "gap_eV": {"r²SCAN+rVV10": 0.76, "HSE06-D3(BJ)": 1.11}, "dipole_e_Å": 0.08}]}, "structures": {"about": "Positions in Å of the reacting groups and the atoms that hold them, with the vacuum along +z. The slab is periodic in its plane, so two bonded atoms may be printed a cell apart. The minima and saddles are r²SCAN+rVV10's.", "the path's start": "Ge11 8.85 8.00 15.08; Ge12 11.38 8.00 15.77; Ge23 8.11 5.86 14.09; Ge24 11.89 6.14 14.13; Ge27 8.11 10.14 14.10; Ge28 11.89 9.86 14.13; C145 7.28 7.99 16.92; C146 8.33 8.01 17.52; H147 9.23 8.02 18.09; H148 6.26 7.99 16.56", "the saddle": "Ge11 8.83 8.00 15.09; Ge12 11.33 8.00 15.69; Ge23 8.10 5.86 14.09; Ge24 11.89 6.12 14.12; Ge27 8.10 10.14 14.09; Ge28 11.90 9.89 14.12; C145 8.13 8.00 17.08; C146 9.22 8.00 17.68; H147 10.06 8.00 18.34; H148 7.06 8.00 17.26", "the path's end": "Ge11 8.66 8.00 15.21; Ge12 11.13 8.00 15.22; Ge23 8.07 5.88 14.14; Ge24 11.94 5.99 14.09; Ge27 8.07 10.12 14.14; Ge28 11.94 10.01 14.09; C145 9.26 8.00 17.11; C146 10.60 8.00 17.12; H147 11.22 8.00 18.02; H148 8.64 8.00 18.00"}, "run_times": ["relaxations with the learned potential PET-MAD and D3(BJ) (144 atoms): 27 s on 8 vCPUs (AMD EPYC).", "r²SCAN+rVV10 relaxation in our DFT code, with the learned potential PET-MAD choosing the steps, 4 runs (144 to 148 atoms): 69 to 225 s each on 16 vCPUs (AMD EPYC).", "r²SCAN+rVV10 single point in our DFT code, with a search for lower electronic states, 7 runs (144 to 148 atoms): 153 to 1,111 s each on 16 vCPUs (AMD EPYC, Intel Xeon, Intel Xeon 6975P-C).", "search for the step's paths with the learned potential PET-MAD and D3(BJ) (148 atoms): 2,349 s on 16 vCPUs (AMD EPYC).", "r²SCAN+rVV10 relaxation of a molecule in our DFT code, with the learned potential PET-MAD choosing the steps (4 atoms): 30 s on 8 vCPUs (AMD EPYC).", "r²SCAN+rVV10 single point of a molecule in our DFT code, with a search for lower electronic states (4 atoms): 27 s on 8 vCPUs (AMD EPYC).", "r²SCAN+rVV10 search for saddles and their ends in our DFT code, with the learned potential PET-MAD choosing the steps (148 atoms): 1,034 s on 16 vCPUs (AMD EPYC).", "rev-vdW-DF2 single point of a molecule in our DFT code, with a search for lower electronic states (4 atoms): 10 s on 8 vCPUs (AMD EPYC).", "RPBE single point of a molecule in our DFT code, with a search for lower electronic states (4 atoms): 5 s on 8 vCPUs (AMD EPYC).", "HSE06-D3(BJ) single point of a molecule in our DFT code, with a search for lower electronic states (4 atoms): 11 s on 8 vCPUs (AMD EPYC).", "rev-vdW-DF2 single point in our DFT code, with a search for lower electronic states (144 atoms): 121 s on 16 vCPUs (AMD EPYC).", "RPBE single point in our DFT code, with a search for lower electronic states (144 atoms): 123 s on 16 vCPUs (AMD EPYC).", "HSE06-D3(BJ) single point in our DFT code, with a search for lower electronic states (144 atoms): 33 s on one H200.", "rev-vdW-DF2 single points on 3 structures in our DFT code, with a search for lower electronic states (148 atoms): 1,879 s on 16 vCPUs (Intel Xeon).", "RPBE single points on 3 structures in our DFT code, with a search for lower electronic states (148 atoms): 534 s on 16 vCPUs (AMD EPYC).", "a run of our DFT code that needed more memory (148 atoms): 739 s on 16 vCPUs (Intel Xeon).", "HSE06-D3(BJ) single points on 3 structures in our DFT code, with a search for lower electronic states (148 atoms): 112 s on one H100.", "r²SCAN+rVV10 force constants by finite differences in our DFT code, 4 runs (144 to 148 atoms): 751 to 5,717 s each on 16 vCPUs (AMD EPYC, Intel Xeon).", "r²SCAN+rVV10 force constants by finite differences in our DFT code (4 atoms): 42 s on 8 vCPUs (AMD EPYC)."]}